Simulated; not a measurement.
{"formula": "BaPb2HgF8", "space_group": "Pmmm", "property": "refractive index and optical absorption", "method": {"name": "r²SCAN by independent particles, moved to HSE06's gap, without excitons, local fields, phonons or spin–orbit coupling", "program": "dft", "known_error": "In our tests on 54 crystals with direct gaps over 1.2 eV, it missed the refractive index measured below the gap by 3% on average, while Abbe numbers were about a quarter too high, and absorption near the edge was often only half the measured."}, "notes": ["If p, d or f levels of Pb and Hg form a band edge, spin–orbit coupling mixes them, which can brighten a weak or forbidden transition, though not one that parity forbids, and can shrink the spread between polarisations.", "The onsets rest on HSE06's gap, which is too narrow in such halides, and leave out excitons, which lower a real edge and so take back part of that error. In our tests on five, that gap lay from 1.5 eV under the measured edge of absorption to 0.3 above it.", "In our tests on five halides of Tl or Pb, HSE06's gap with the coupling was 0.4 to 1.0 eV narrower than the measured one.", "Coordinates of k are in the reciprocal axes of the conventional cell.", "The remaining notes are on the crystal's structure and ground state.", "Without spin–orbit coupling, the gap in r²SCAN of a halide of Tl or Pb is typically about 10% too narrow."], "caution": "Some of these results are doubtful; see the notes after them.", "structure": {"cell": {"a": 4.212, "b": 5.879, "c": 8.276}, "sites": [["Ba", "1a", 0, 0, 0], ["Pb", "2t", 0.5, 0.5, 0.2644], ["Hg", "1c", 0, 0, 0.5], ["F", "2o", 0.5, 0.262, 0], ["F", "2p", 0.5, 0.2368, 0.5], ["F", "4u", 0, 0.2479, 0.2727]], "relaxed_in": "r²SCAN", "starting_structure": "a calculated one from the Alexandria database"}, "values": {"refractive_index_at_long_wavelengths": 1.73, "electronic_permittivity": 2.98, "refractive_index_at_589_nm": 1.76, "refractive_index_at_589_nm_by_polarisation": {"along a": 1.75, "along b": 1.76, "along c": 1.76}, "birefringence_at_long_wavelengths": 0.011, "birefringence_at_589_nm": 0.013, "abbe_number": 35, "onset_of_direct_absorption_at_1_per_μm_eV": 4.52, "onset_above_band_gap_eV": 0.5, "onset_of_direct_absorption_at_10_per_μm_eV": 4.9, "direct_absorption_at_589_nm_per_μm": 0, "efficiency_of_an_ideal_solar_cell_0.5_μm_thick_by_direct_absorption_percent": 0.0}, "ground_state": {"method": "r²SCAN", "program": "dft", "energy_above_hull_meV_per_atom": 12, "magnetic_order": "none"}, "notes_on_the_results": {"notes": ["Every transition is moved up by 1.02 eV, which makes the least direct gap 4.07 eV, as in HSE06. The band gap in HSE06 is 4.02 eV, and without phonons nothing is absorbed between the two.", "The transition across r²SCAN's least direct gap, at the zone-boundary point k = (0, 0.5, 0), is forbidden or nearly so: its Kane energy 2|p|²/m is under 0.01 eV. The first transition at that point whose mean Kane energy is 1 eV or more lies 0.87 eV higher.", "Direct absorption that is under 1 per μm, but can still matter in a thick piece, begins at the least direct gap of 4.07 eV.", "Some polarisation reaches 1 per μm at 4.43 eV, and at 4.94 eV all of them do, a spread of 0.51 eV. By axis, it is first reached at 4.94 eV along a, 4.47 eV along b and 4.43 eV along c.", "Up to 11 eV, the mean ε₂, smoothed by 0.1 eV, has peaks of 1.5 at 5.2 eV, 3.0 at 7.3 eV, 2.9 at 8.4 eV and 3.3 at 9.5 eV.", "Spin–orbit coupling, which is left out, narrows the least direct gap by 0.09 eV, and may move the onsets by as much."]}, "run_times": {"this_property": ["HSE06 single point with band energies (12 atoms, 32 k-points, bands at 1 k-point): 18 s on 16 vCPUs (Intel Xeon).", "r²SCAN single point with independent-particle optics (12 atoms, 90 k-points, 45-point k-mesh for the optics, 104 bands, k·p interpolation between the k-points): 28 s on 4 vCPUs (AMD EPYC).", "r²SCAN single point with independent-particle optics (12 atoms, 90 k-points, 1 k-point for the optics, 26 empty bands): 9 s on 4 vCPUs (AMD EPYC).", "Together these used 7.3 vCPU-minutes."]}}